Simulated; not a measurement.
{"formula": "Sr2Pt4Ga3Bi", "space_group": "P-4m2", "property": "plasma frequency and Fermi velocity", "method": {"name": "r²SCAN", "program": "The DFT code and BoltzTraP2 26.3.1", "known_error": "In our tests on 28 metals, its plasma frequencies missed the measured ones by 13% in the median and were mostly too high, most of all in the magnets Fe and FeSn, at 1.7 and 2.6 times the measured."}, "notes": ["BoltzTraP2 interpolated the bands from 105 irreducible k-points. The sums over the Fermi surface are at 300 K, without spin–orbit coupling. The plasma frequency is Drude's, unscreened. All electrons are taken to have one mean free path λ, which isn't calculated. Correlations that make electrons heavier are left out."], "structure": {"cell": {"a": 4.518, "c": 10.359}, "sites": [["Sr", "2g", 0, 0.5, 0.2363], ["Pt", "1a", 0, 0, 0], ["Pt", "1b", 0.5, 0.5, 0], ["Pt", "2g", 0, 0.5, 0.6463], ["Ga", "1c", 0.5, 0.5, 0.5], ["Ga", "2g", 0, 0.5, 0.8862], ["Bi", "1d", 0, 0, 0.5]], "relaxed_in": "r²SCAN", "starting_structure": "a calculated one from the Alexandria database"}, "values": {"plasma_frequency_eV": 4.08, "rms_fermi_velocity_1e5_m_per_s": 5.95, "resistivity_times_mean_free_path_1e-16_ohm_m2": 18.3, "lowest_plasma_frequency_eV": 2.14, "highest_plasma_frequency_eV": 4.76, "resistivity_times_mean_free_path_along_best_axis_1e-16_ohm_m2": 13.6, "resistivity_times_mean_free_path_along_worst_axis_1e-16_ohm_m2": 59.9}, "ground_state": {"method": "r²SCAN", "program": "dft", "energy_above_hull_meV_per_atom": 85, "magnetic_order": "none"}, "notes_on_the_results": {"notes": ["The plasma frequency is 4.76 eV in the ab plane and 2.14 along c, with a root mean square of 4.08. On their own k-mesh, these sums have 0.38 states per eV and atom at the Fermi level.", "The resistivity times λ is 13.6 × 10⁻¹⁶ Ω m² in the ab plane and 59.9 along c, with a harmonic mean of 18.3."]}, "run_times": {"this_property": ["r²SCAN single point with band energies (10 atoms, 216 k-points, bands at 50 k-points): 48 s on 4 vCPUs (Intel Xeon).", "r²SCAN single point with band energies, 2 runs (10 atoms, 216 k-points): 30 s (bands at 105 k-points) and 47 s (bands at 320 k-points) on 16 vCPUs.", "BoltzTraP2, band interpolation and Boltzmann transport, 2 runs (10 atoms, 8 bands): 6 s (50 irreducible k-points) and 6 s (105 irreducible k-points) on 4 vCPUs (AMD EPYC).", "Together these used 25 vCPU-minutes."]}}